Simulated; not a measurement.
{"formula": "Ca3Ag3AsP2", "space_group": "P-62m", "property": "electron–phonon coupling and superconductivity", "method": {"name": "An attempt at harmonic phonons and their coupling to the electrons by linear response in r²SCAN, without spin–orbit coupling", "program": "dft", "known_error": "In our tests on 39 superconductors it gave 0.3 to 5.5 times the measured transition temperature, and typically 1.3 times, on 20 its λ was typically 1.5 times the value inferred from experiment, and a few metals that hardly superconduct, or don't, got transitions of up to 12 K."}, "caution": "The crystal's structure or ground state is in some doubt; see the notes after the results.", "values": {"electron_phonon_coupling_lambda": null, "superconducting_temperature_K": null}, "structure": {"cell": {"a": 7.087, "c": 4.22}, "sites": [["Ca", "3f", 0.4159, 0, 0], ["Ag", "3g", 0.7419, 0, 0.5], ["As", "1a", 0, 0, 0], ["P", "2d", "1/3", "2/3", 0.5]], "relaxed_in": "r²SCAN", "starting_structure": "a calculated one from the Open Quantum Materials Database"}, "ground_state": {"method": "r²SCAN", "program": "dft", "energy_above_hull_meV_per_atom": 0, "magnetic_order": "none"}, "notes_on_the_results": {"notes": ["No value is given. On its mesh of k-points, and without spin–orbit coupling, r²SCAN gives it a gap of about 0.4 eV, so the linear response wasn't started. The crystal may be a semiconductor, or a semimetal whose small pockets that mesh misses.", "The remaining notes are on the crystal's structure and ground state.", "The ground state's bands, in r²SCAN, touch or overlap only slightly, and that functional can close a real gap."]}, "run_times": {"this_property": ["r²SCAN single point, 3 runs (9 atoms): from 13 s (96 k-points) to 19 s (243 k-points) on 4 vCPUs (Intel Xeon), summing to 48 s.", "r²SCAN relaxation (9 atoms, 112 k-points, 2 steps): 20 s on 4 vCPUs (Intel Xeon).", "Together these used 4.5 vCPU-minutes."]}}